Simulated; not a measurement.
{"formula": "TiBr3", "space_group": "P6_3/mcm", "property": "a calculation that gave no result", "of": {"calculation": "magnetocrystalline anisotropy", "settings": {"functional": "r2SCAN", "self-consistent": true}}, "method": {"name": "magnetocrystalline anisotropy, for the crystal as relaxed in r²SCAN+U+rVV10 (U = 1.4 eV on Ti)", "program": "dft"}, "notes": ["The remaining notes are on the crystal's structure and ground state.", "In our tests on five chlorides and bromides, the gap in r²SCAN with a U was up to 1.5 eV too narrow.", "r²SCAN+U+rVV10 can choose the wrong magnetic order, or give one to a crystal that really has none.", "A U can give moments to a compound with one d electron that really has none, as it does the metal SrVO₃, and VO₂, whose ions really pair."], "caution": "The crystal's structure or ground state is in some doubt; see the notes after the results.", "structure": {"cell": {"a": 6.584, "c": 6.174}, "sites": [["Ti", "2b", 0, 0, 0], ["Br", "6g", 0.315, 0, 0.25]], "relaxed_in": "r²SCAN+U+rVV10 (U = 1.4 eV on Ti)", "starting_structure": "a calculated one from the Materials Cloud three-dimensional crystals database, as copied in the data set Massive Atomic Diversity"}, "ground_state": {"method": "r²SCAN+U+rVV10", "program": "dft", "energy_above_hull_meV_per_atom": 20, "magnetic_order": "antiferromagnetic"}, "notes_on_the_results": {"notes": ["The anisotropy is not settled, since letting the spins cant changes it by more than their canting explains, as where the runs fill the orbitals in different ways. The finest k-mesh has 32 points, with a smearing of 0.05 eV.", "The remaining notes are on the crystal's structure and ground state.", "The crystal lies 20 meV per atom above another structure of this formula, a measured one (COD 1535702) in space group P-1."]}, "run_times": {"this_calculation": ["r²SCAN single point with force-theorem magnetic anisotropy, stopped by an error (16 atoms, 24 k-points, spin-polarised): 38 s on 16 vCPUs (AMD EPYC).", "r²SCAN single point, 2 runs (16 atoms, spin-polarised): 35 s (24 k-points) and 40 s (32 k-points) on 4 vCPUs (AMD EPYC).", "pymatgen, Ewald sums of magnetic dipoles: 2 s on 4 vCPUs (AMD EPYC).", "r²SCAN+SOC single point, 6 runs (16 atoms, 32 k-points): 72 s to 4.8 min each on 16 vCPUs (AMD EPYC), summing to 17 min.", "Together these used 4.9 vCPU-hours."]}}